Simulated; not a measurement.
{"formula": "YNi3Cu9", "space_group": "C2/m", "property": "optical response and colour of a metal", "method": {"name": "r²SCAN", "program": "dft", "known_error": "In our tests on 21 metals, its reflectance near 633 nm missed the measured one by 4 percentage points in the median, but by 19 to 28 in copper, TiN and AuAl₂, and in an earlier test by 38 in VN."}, "notes": ["The spectrum is that of independent particles, without local fields or spin–orbit coupling. The free electrons' damping isn't calculated, but taken as 0.1 eV. The transitions between bands are smeared by 0.1 eV, and their lifetimes, which would smooth peaks and dips, are left out.", "A reflectance is a flat surface's at normal incidence, and the colour is that of its mirror reflection in daylight. They and ε are means over polarisations. The film is free-standing and has that mean ε, and the sunlight is AM1.5G. The sphere is far smaller than the wavelength, and a value for a range is a mean over photon energy.", "r²SCAN puts the filled d bands of Cu too high, so any transitions from them begin too low, in a true metal by some tenths of an eV.", "The lowest plasmon is taken as the first energy at which ε₁ rises through zero with an ε₂ under 2, or under 5 if that zero is sharp."], "values": {"unscreened_plasma_energy_of_free_electrons_eV": 4.3, "least_unscreened_plasma_energy_over_polarisations_eV": 4.16, "polarisation_of_plasmon_and_onset": "none, as they are those of the mean ε", "lowest_plasmon_eV": null, "interband_onset_eV": null, "reflectance_percent": {"450 nm": 58, "550 nm": 61, "633 nm": 62, "650 nm": 62}, "permittivity_at_633_nm": {"ε1": -7.2, "ε2": 20}, "interband_ε2": {"0.5 eV": 104, "0.75 eV": 61, "1 eV": 37, "1.25 eV": 28, "1.5 eV": 25, "2 eV": 19, "3 eV": 12, "5 eV": 5.6}, "plasmonic_quality_−ε1/ε2_at_633_nm": 0.36, "colour_CIELAB": {"L*": 82, "a*": 0, "b*": 2, "C*": 2}, "sunlight_absorbed_by_an_opaque_piece_percent": 33, "daylight_through_a_10_nm_film_percent": 23, "width_of_hyperbolic_range_eV": 0.0, "absorption_of_a_small_sphere_in_water_um2_per_um3": {"400 to 700 nm": 17, "700 to 1350 nm": 4.6}, "mean_interband_ε2_from_800_to_2500_nm": 46}, "structure": {"cell": {"a": 4.768, "b": 11.694, "c": 6.288, "beta": 111.27}, "sites": [["Y", "2a", 0, 0, 0], ["Ni", "2c", 0, 0, 0.5], ["Ni", "4e", 0.25, 0.25, 0], ["Cu", "2d", 0, 0.5, 0.5], ["Cu", "8j", 0.1112, 0.3879, 0.2229], ["Cu", "8j", 0.1648, 0.1776, 0.3511]], "relaxed_in": "r²SCAN", "starting_structure": "a calculated one from the Alexandria database"}, "ground_state": {"method": "r²SCAN", "program": "dft", "energy_above_hull_meV_per_atom": 30, "magnetic_order": "none"}, "notes_on_the_results": {"notes": ["The free electrons' plasma energy is 4.30 eV (4.5 at 43° from c, 4.2 along b and 4.2 at 21° from a). The mean ε₁ first rises through zero at 8.41 eV, but with an ε₂ of 2.1 that is too damped to count as a plasmon. With such a loss a zero counts only if its width is under a fifth of its energy, and this one's width is 3.81 eV. The mean ε has no plasmon up to 24 eV.", "The mean ε₂ of the transitions between bands is already over 1 at 0.3 eV, the lowest energy that is looked at, so no onset is given.", "At 633 nm, depending on the polarisation, the reflectance runs from 60 to 63%, a contrast of 3 points.", "The absorption of a small sphere of it in water has no strong, clear peak between 0.5 and 5 eV, but rises to 90 μm² per μm³ by 5 eV. The sphere's plasmon needs ε₁ near −3.5 and a small ε₂."]}, "run_times": {"this_property": ["r²SCAN single point with independent-particle optics (13 atoms, 420 k-points, 193 bands, k·p interpolation between the k-points): 2.2 min on 16 vCPUs (AMD EPYC)."]}}